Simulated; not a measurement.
{"formula": "Ba2V2OSe2F2", "space_group": "I4/mmm", "property": "magnetic ground state among collinear orders", "method": {"name": "r²SCAN", "program": "dft", "known_error": "On insulators without a U in our tests, it told rightly whether a magnet has a net moment or is an antiferromagnet in 124 of 135, missed measured ordered moments by 0.4 μB on average, and gave an order to 9 of 22 that really have none. Its competing phases and elements may have used any of our builds. Put on one zero, their energies agreed within 0.13 meV per atom in nine of ten, but about one magnetic run in fifty ended in another state."}, "notes": ["The moments are spins alone, and a site's is that within a sphere whose radius is about 0.4 of its atom's shortest bond."], "caution": "Some of these results are doubtful; see the notes after them.", "values": {"magnetic_order": "antiferromagnetic", "kind_of_order_is_decided_in_this_method": true, "net_moment_μB_per_formula_unit": 0.0, "site_moments_μB": {"V": [2.03, -2.03]}, "list_of_orders": [{"order": "spins opposed in all of the V–V pairs at 3.03 Å, none at 4.29 Å and none at 9.50 Å", "energy_meV_per_magnetic_atom": -279}, {"order": "the ground state's order (spins opposed in all of the V–V pairs at 3.03 Å, none at 4.29 Å and all at 9.50 Å)", "energy_meV_per_magnetic_atom": -279}, {"order": "spins opposed in half of the V–V pairs at 3.03 Å, half at 4.29 Å and half at 9.50 Å", "energy_meV_per_magnetic_atom": -191}, {"order": "spins opposed in half of the V–V pairs at 3.03 Å, all at 4.29 Å and all at 9.50 Å", "energy_meV_per_magnetic_atom": -171}, {"order": "parallel spins", "energy_meV_per_magnetic_atom": 0}]}, "structure": {"cell": {"a": 4.222, "c": 19.277}, "sites": [["Ba", "4e", 0, 0, 0.1686], ["V", "4c", 0, 0.5, 0], ["O", "2a", 0, 0, 0], ["Se", "4e", 0, 0, 0.4113], ["F", "4d", 0, 0.5, 0.25]], "relaxed_in": "r²SCAN", "starting_structure": "a calculated one from the Open Quantum Materials Database"}, "ground_state": {"method": "r²SCAN", "program": "dft", "energy_above_hull_meV_per_atom": 2}, "notes_on_the_results": {"notes": ["By their coarse meshes of k-points, the list's energies can be several meV off.", "Spins are opposed in all of the V–V pairs at 2.99 Å and in none at 4.22 Å. The spins form alternating (101) layers, 2.1 Å apart. The pairs that O bridges at over 140° are V–O–V at 4.22 Å (180°), all parallel.", "This is the lowest state found from ten collinear starts. The list's distances and energies, per V, are from rougher runs with fewer k-points, on the structure relaxed from parallel spins. With the two compared states relaxed and with the full k-points, this state lies 299 meV per V below parallel spins. The list leaves out further states, from −171 up.", "Without a U, the gap in r²SCAN of a compound with moments on an open d shell can be several times too narrow."]}}